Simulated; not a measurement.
{"step": "CH3N(CH3)CH2C(CH3)(O)O* → CH3N(CH3)CHC(CH3)(O)O* + H*", "face": "Cu(111)", "about": "Part of a network of reactions for the thermal atomic layer deposition of Cu on itself. The slab was cut from the crystal at rev-vdW-DF2's lattice (a = 3.608 Å), and is 6.2 Å thick, with its lowest 50% of atoms held. In rev-vdW-DF2's tests of this slab with Cl, CO and an adatom, a finer k-mesh than the energies' moved an energy of adsorption by up to 0.02 eV (1.4%), a wider cell (where the site was the same) by 0.03 eV (2.2%), and more held layers by 0.04 eV (3.0%), where the percentages are of those energies' mean size.", "method": "Plane-wave PAW DFT in our DFT code. rev-vdW-DF2 made the structures and vibrations, from starts that learned potentials proposed, and r²SCAN+rVV10, optB88-vdW and RPBE are single points on those structures. optB88-vdW is close kin to rev-vdW-DF2, so their agreement shows little, and RPBE has no dispersion, so it binds large fragments too weakly. A star marks what is adsorbed. Each fragment is alone in its cell on a clean face, where a film that grows is crowded and rough. Energies are electronic, with no zero-point energy unless they say so. The slab is Cu64, with its lowest 32 atoms held, in a cell of 0.90 nm² by 25 Å, with a dipole correction. Its k-mesh is 2×2 shifted for structures and 4×4 shifted for energies, which are extrapolated from a Gaussian smearing of 0.2 eV. Each energy had a search for lower electronic states. rev-vdW-DF2's also tested for a magnet, and the other methods have spin only where it found one. Wavenumbers are with the slab held still, so by the reduced mass the stretch of a bond to one of its atoms is too low, by up to about half where that atom is much the lighter. Reactants and products are each at their lowest found, and apart, from runs that aren't among those timed here. Atoms count as bonded within 1.22 times the sum of their covalent radii plus 0.1 Å, and hollows of different stacking aren't told apart.", "search": "The learned potential PET-MAD began 18 scans and 40 guesses with the bonds half made, and refined the lowest, which it also tried at 24 other places. Another learned potential climbed from 32 copies of the lowest tops. DFT tried 3 of the lowest paths, and a lower one may exist. Moves between sites and conformers are taken to be faster than the step. One calculator jumped between all these structures, which is the likely cause of any warning on its trajectory's energy.", "known_errors": ["Against 15 barriers of small molecules on Ru, Rh, Ir and NiAl, derived from measurements (three are those of functionals that match molecular beams, one of them RPBE), the mean absolute error was 0.41 eV (46% of the mean size) in rev-vdW-DF2, 0.50 (55%) in r²SCAN+rVV10, 0.35 (39%) in optB88-vdW and 0.16 (18%) in RPBE. On average rev-vdW-DF2 put the 7 from the gas 0.56 eV (77%) too low, the 5 splittings on the surface 0.29 eV (31%) too low and the 3 recombinations 0.28 eV (22%) too high. In rev-vdW-DF2, 29 differences between them of over 0.2 eV (0.87 on average) were 58% off, and 86% had the right sign. So rev-vdW-DF2 missed our pass mark (0.2 eV and 25%, with differences under 50% off and 85% right in sign). RPBE met it. Trends between faces are barely tested. No measured case had a halogen, a precursor or a large ligand, or was on Mo or a silicide.", "A random 162 steps were searched again on PET-MAD alone, about three times as hard and from another seed. In rev-vdW-DF2 its top was over 0.1 eV lower (about 14% of a typical barrier) in 24, and that much higher in 11. Only 10 of the lower ones were converged saddles that lead to the products, and those were at most 0.5 eV lower.", "As a test of the program alone, VASP made r²SCAN+rVV10 single points on the same structures for 1099 steps of smaller fragments without spin. Its barriers differed from our DFT code's by a mean 0.004 eV (0.6% of their mean size), and by at most 0.03."], "outcome": "The top is a saddle that was converged on DFT's forces, with a negative curvature along its mode. DFT relaxations from its two sides gave the structures before and after it. Those could stop at 0.05 eV/Å, so either may be a shelf and no true minimum.", "top_above_the_reactants_eV": {"rev-vdW-DF2": 0.95, "r²SCAN+rVV10": 1.07, "optB88-vdW": 1.01, "RPBE": 0.71, "range": "0.36 eV, 39% of their mean size (0.12 eV without RPBE)"}, "reaction_energy_eV": {"rev-vdW-DF2": 0.72, "r²SCAN+rVV10": 0.76, "optB88-vdW": 0.79, "RPBE": 0.57, "range": "0.22 eV, 31% of their mean size (0.07 eV without RPBE)", "signs": "agree"}, "rates": {"about": "By transition-state theory, at kT/h over the highest in free energy of the top and the two sides, with no tunnelling, diffusion or count of equivalent paths. Where two fragments meet, a constant is per site, and is to be multiplied by both coverages. The adsorbate's atoms vibrate harmonically on a rigid slab, with imaginary modes and those under 50 cm⁻¹ raised to that, which understates the entropy of what is loosely bound.", "°C": [200, 300, 400], "forward": {"rev-vdW-DF2_zero_point_change_to_the_top_eV": -0.22, "rev-vdW-DF2_prefactor_over_the_top_at_300_°C_per_s": "5.5e+13", "log10_rate_constant_per_s": {"rev-vdW-DF2": [5.8, 7.3, 8.4], "r²SCAN+rVV10": [4.5, 6.3, 7.5], "optB88-vdW": [5.2, 6.8, 7.9], "RPBE": [8.3, 9.4, 10.1], "range": [3.8, 3.1, 2.6], "range_without_RPBE": [1.3, 1.0, 0.9]}}, "backward": {"rev-vdW-DF2_zero_point_change_to_the_top_eV": -0.04, "rev-vdW-DF2_prefactor_over_the_top_at_300_°C_per_s": "5.5e+12", "log10_rate_constant_per_s": {"rev-vdW-DF2": [10.7, 11.1, 11.4], "r²SCAN+rVV10": [9.8, 10.4, 10.7], "optB88-vdW": [10.7, 11.1, 11.4], "RPBE": [11.7, 11.9, 12.0], "range": [1.9, 1.5, 1.3], "range_without_RPBE": [0.9, 0.7, 0.7]}}}, "in_rev-vdW-DF2": {"apart": {"CH3N(CH3)CH2C(CH3)(O)O*": "O to 1 Cu; O to 2 Cu", "CH3N(CH3)CHC(CH3)(O)O*": "O to 2 Cu (×2)", "H*": "H to 3 Cu"}, "along_the_path": {"before": {"eV_against_the_top_on_the_structures_mesh": -0.81, "parting_C10–H11_Å": 1.14, "bonded": "O to 2 Cu (×2)"}, "top": {"eV_against_the_top_on_the_structures_mesh": 0.0, "parting_C10–H11_Å": 1.86, "bonded": "H to 3 Cu; O to 1 Cu; O to 2 Cu"}, "after": {"eV_against_the_top_on_the_structures_mesh": -0.13, "parting_C10–H11_Å": 2.83, "bonded": "H to 3 Cu; O to 2 Cu (×2)"}}, "at_the_top": {"bonds_to_the_slab_Å": {"H11–Cu(s)": [1.78, 1.82, 1.84], "O18–Cu(s)": [1.92], "O19–Cu(s)": [2.0, 2.02]}, "own_bonds_Å": {"C1–N5": 1.46, "N5–C6": 1.46, "N5–C10": 1.33, "C10–C13": 1.55, "C13–C14": 1.55, "C13–O18": 1.37, "C13–O19": 1.43}, "bader_charge_e": -0.91, "bader_charges_e": {"C1": 0.33, "N5": -1.11, "C6": 0.29, "C10": 0.52, "C13": 1.08, "C14": 0.02, "O18": -1.09, "O19": -1.05}, "work_function_eV": {"clean": 5.02, "with_it": 3.61}, "d_band_centre_of_the_bonded_atoms_when_clean_eV": -2.44, "largest_move_of_a_slab_atom_Å": 0.11, "wavenumbers_cm-1": "312i 39 60 80 103 119 157 163 191 207 228 257 298 330 351 417 467 505 558 595 644 729 810 832 844 880 907 1006 1027 1038 1075 1082 1106 1125 1134 1187 1322 1346 1383 1388 1405 1418 1422 1427 1438 1440 1529 2840 2882 2942 2990 2999 3021 3027 3053 3060 3061", "structure_Å": "C1 0.00 0.00 3.82; H2 0.98 -0.47 3.95; H3 -0.30 0.52 4.74; H4 0.06 0.74 2.99; N5 -1.00 -1.01 3.48; C6 -2.37 -0.52 3.46; H7 -2.58 -0.03 4.42; H8 -2.47 0.23 2.65; H9 -3.06 -1.34 3.25; C10 -0.60 -2.08 2.79; H11 -0.30 -1.45 1.07; H12 0.47 -2.30 2.87; C13 -1.49 -3.31 2.46; C14 -1.65 -4.12 3.77; H15 -2.23 -3.55 4.51; H16 -2.19 -5.04 3.51; H17 -0.67 -4.39 4.20; O18 -2.72 -2.98 1.97; O19 -0.70 -4.09 1.56; Cu(s) 1.03 -0.70 0.04; Cu(s) -0.16 -2.92 0.01; Cu(s) -1.50 -0.69 -0.01; Cu(s) -2.87 -2.88 0.06; Cu(s) -1.52 -5.18 0.10"}}, "run_times": ["a search for a fragment's poses with the learned potential PET-MAD (83 atoms): 525 s on 16 vCPUs (AMD EPYC).", "a search for a step's saddles with the learned potential PET-MAD (83 atoms): 2,338 s on 16 vCPUs (Intel Xeon).", "rev-vdW-DF2 search for a saddle and its ends in our DFT code, with the learned potential PET-MAD choosing the steps (83 atoms): 915 s on 16 vCPUs (AMD EPYC).", "rev-vdW-DF2 relaxation of a slab in our DFT code (64 atoms): 33 s on 16 vCPUs (AMD EPYC).", "rev-vdW-DF2 single point on a slab in our DFT code, with a search for lower electronic states, 3 runs (64 to 83 atoms): 22 to 553 s each on 16 vCPUs (AMD EPYC, Intel Xeon).", "r²SCAN+rVV10 single point on a slab in our DFT code, with a search for lower electronic states, 2 runs (64 to 83 atoms): 210 to 416 s each on 16 vCPUs (AMD EPYC, Intel Xeon).", "optB88-vdW single point on a slab in our DFT code, with a search for lower electronic states, 2 runs (64 to 83 atoms): 73 to 149 s each on 16 vCPUs (Intel Xeon).", "RPBE single point on a slab in our DFT code, with a search for lower electronic states, 2 runs (64 to 83 atoms): 50 to 57 s each on 16 vCPUs (AMD EPYC).", "searches for saddles and their ends with a learned potential, and not DFT (83 atoms): 19 s on one shared H100.", "rev-vdW-DF2 force constants of an adsorbate by finite differences in our DFT code, 4 runs (83 atoms): 531 to 915 s each on 16 vCPUs (Intel Xeon)."]}